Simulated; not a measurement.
{"formula": "CdZn4Te4Se", "space_group": "Imm2", "property": "point defect", "of": {"defect": "Li on Cd's site"}, "method": {"name": "HSE06 supercell at one k-point, with the atoms held where r²SCAN+rVV10 left them after a search in PBEsol, and corrected for its size", "program": "VASP 6.6.1, with our DFT code for the band gap and the permittivities, and pydefect 0.10.1 for the correction"}, "notes": ["Charges from +1 to −1 were calculated, in a supercell of 50 atoms whose images lie 10.5 Å apart. There, at one mean-value k-point, away from Γ, VASP relaxed ten defect structures with PBEsol, and then, with r²SCAN+rVV10, the best at each charge that the defect held. A relaxation stops, often at its first step in the second functional, once it is predicted to gain under 4 meV more in the first or 8 meV in the second, and that gain is counted. One that runs out of steps may have up to 50 meV left. The size correction (after Kumagai and Oba) uses a static permittivity of 10.3.", "Only the nearest neighbours are listed, so longer bonds may be left out.", "A shallow level's depth isn't the hybrid's own, since the model takes its mass and permittivity from the study in r²SCAN.", "The remaining notes are on the crystal's structure and ground state.", "The gap in r²SCAN+rVV10 is typically 20 to 30% too narrow, by our tests.", "With spin–orbit coupling a gap in r²SCAN+rVV10 is usually too narrow, so it needn't be nearer the real one than the gap without."], "caution": "Some of these results are doubtful; see the notes after them.", "structure": {"cell": {"a": 4.304, "b": 21.417, "c": 6.097}, "sites": [["Cd", "2a", 0, 0, 0], ["Zn", "4d", 0, 0.2029, 0.0334], ["Zn", "4d", 0, 0.4032, 0.0313], ["Te", "4d", 0, 0.1029, 0.2845], ["Te", "4d", 0, 0.3027, 0.2844], ["Se", "2b", 0, 0.5, 0.2459]], "relaxed_in": "r²SCAN+rVV10", "starting_structure": "a calculated one, made by putting other elements into a structure from the Materials Project or the Crystallography Open Database and relaxing it with the learned potential PET-OMat"}, "values": {"host_band_gap_eV": 2.03, "stable_charges": [0, -1], "transition_levels": [{"charges": "0/-1", "above_valence_band_eV": 0.04, "below_conduction_band_eV": 1.98, "kind": "shallow acceptor"}]}, "ground_state": {"method": "r²SCAN+rVV10", "program": "our DFT code", "energy_above_hull_meV_per_atom": 13, "magnetic_order": "none"}, "notes_on_the_results": {"notes": ["VASP then ran HSE06 on two of the defect's structures and on the perfect cell, with the atoms held. Those are the states that were stable in r²SCAN or might become so, and the hybrid hasn't tested any other charge. The valence-band top is the perfect cell's highest level, moved by r²SCAN's step from its k-point to the true top, and the gap of 2.0 eV is HSE06's by our DFT code. These values leave out spin–orbit coupling, which narrows the ground state's gap by 0.23 eV.", "As the Fermi level rises through the gap, the defect's charge goes from 0 to −1. (0/−1) is shallow: no deeper state of its hole was found, and a hydrogen-like model with a calculated band mass of 0.35 free-electron masses binds it by roughly 0.045 eV. No positive state was found to be stable in the gap.", "Counting from the valence-band top, the study from r²SCAN+rVV10's energies, in the same gap, has (0/−1) shallow, about 0.045 eV from the valence-band top by a hydrogen-like model.", "At a charge of −1, it has 2 Se at 2.53 Å and 2 Te at 2.73 Å, where Cd had 2 Se at 2.65 Å and 2 Te at 2.81 Å.", "In HSE06 some of the charge is in a band at a charge of 0, so that state is left out.", "These further numbers aren't settled. A state at a charge of 0 isn't counted, since some of the charge is in a band. If it is counted, then by HSE06's own states, at 0 and −1, (0/−1) lies 0.04 eV above the valence-band top. The energy of so spread a hole depends on the cell. At its one k-point, the perfect crystal's highest filled level lies 0.27 eV below the valence-band top, and the hole gains up to 0.09 eV by exchange with itself."], "on_the_method": {"known_error": "Only two deep acceptors' levels were checked, which were 0.06 and 0.13 eV deeper than measured."}}, "run_times": {"this_property": ["Our DFT code, r²SCAN single point, 2 runs (10 atoms): 8 s (36 k-points) and 19 s (200 k-points) on 4 vCPUs (AMD EPYC 9R45).", "Our DFT code, r²SCAN single point with band energies, 2 runs (10 atoms, 36 k-points): 14 s (bands at 4 k-points) and 42 s (bands at 60 k-points) on 4 vCPUs (Intel Xeon).", "Our DFT code, HSE06 single point (10 atoms, 48 k-points): 87 s on 16 vCPUs (AMD EPYC).", "Our DFT code, r²SCAN single point with band energies (10 atoms, 100 k-points, bands at 4 k-points): 13 s on 4 vCPUs (AMD EPYC).", "Our DFT code, r²SCAN DFPT Γ-point phonons, permittivity and Born charges with their ground state (10 atoms, 64 k-points, 432-point k-mesh for the density and further k-points of its own for the field's response): 2.0 min on 16 vCPUs (AMD EPYC).", "pydefect, finite-size charge corrections, 10 runs: 2 to 3 s each on 4 vCPUs, summing to 21 s.", "Its runs, timed or not, include those on the perfect crystal, and the semilocal search for the defect's structures."]}}